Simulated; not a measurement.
{"formula": "MgCl2·H2O", "space_group": "Pnma", "property": "effective masses", "method": {"name": "r²SCAN+rVV10 without spin–orbit coupling or phonons, as the bare bands' conductivity masses, averaged over each edge's carriers at 300 K", "program": "The DFT code and BoltzTraP2 26.3.1", "known_error": "We have no test on bands as narrow as its holes', whose masses depend strongly on the functional, and whose real carriers often hop as small polarons, while in our tests the electrons' masses of 12 semiconductors were 8% off HSE06's."}, "notes": ["A carrier's mass is the harmonic mean over directions.", "The distance to the next band is the least at one k-point, among the states within 0.1 eV of the edge.", "The remaining notes are on the crystal's structure and ground state.", "The gap in r²SCAN+rVV10 is typically 20 to 30% too narrow, by our tests."], "structure": {"cell": {"a": 8.827, "b": 3.61, "c": 11.238}, "sites": [["Mg", "4c", 0.1839, 0.25, 0.0216], ["O", "4c", 0.3357, 0.25, 0.1531], ["H", "4c", 0.3106, 0.25, 0.2373], ["H", "4c", 0.4452, 0.25, 0.1447], ["Cl", "4c", 0.1873, 0.25, 0.4098], ["Cl", "4c", 0.4672, 0.25, 0.627]], "relaxed_in": "r²SCAN+rVV10", "starting_structure": "a measured one from the Crystallography Open Database"}, "values": {"electron_mass_mₑ": 0.4, "electron_masses_by_direction_mₑ": {"along a": 0.38, "along c": 0.41, "along b": 0.41}, "electron_density_of_states_mass_mₑ": 0.4, "effective_density_of_conduction_states_at_300_K_per_cm3": 6.3e+18, "conduction_bottom_at": "Γ", "distance_to_the_next_conduction_band_eV": 1.28, "hole_mass_mₑ": 3.6, "hole_masses_by_direction_mₑ": {"along b": 1.6, "along a": 9.9, "along c": 13}, "hole_density_of_states_mass_mₑ": 7.0, "effective_density_of_valence_states_at_300_K_per_cm3": 4.7e+20, "valence_top_at": "Γ", "distance_to_the_next_valence_band_eV": 0.0}, "ground_state": {"method": "r²SCAN+rVV10", "program": "dft", "energy_above_hull_meV_per_atom": 0, "magnetic_order": "none"}, "run_times": {"this_property": ["r²SCAN+rVV10 single point with band energies, 6 runs (24 atoms, 32 k-points): from 6 s (bands at 36 k-points) to 16 s (bands at 320 k-points) on 16 vCPUs (AMD EPYC), summing to 74 s.", "r²SCAN+rVV10 single point with band energies (24 atoms, 32 k-points, bands at 1 k-point): 10 s on 4 vCPUs (AMD EPYC).", "BoltzTraP2, band interpolation and Boltzmann transport (24 atoms, 13 bands, 419 irreducible k-points): 15 s on 4 vCPUs (AMD EPYC).", "Together these used 21 vCPU-minutes."]}}